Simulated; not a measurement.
{"formula": "Sr2IrZn", "space_group": "R3m", "property": "optical response and colour of a metal", "method": {"name": "r²SCAN+rVV10", "program": "dft", "known_error": "In our tests on 21 metals, its reflectance near 633 nm missed the measured one by 4 percentage points in the median, but by 19 to 28 in copper, TiN and AuAl₂, and in an earlier test by 38 in VN."}, "notes": ["The spectrum is that of independent particles, without local fields or spin–orbit coupling. The free electrons' damping isn't calculated, but taken as 0.1 eV. The transitions between bands are smeared by 0.1 eV, and their lifetimes, which would smooth peaks and dips, are left out.", "A reflectance is a flat surface's at normal incidence, and the colour is that of its mirror reflection in daylight. They and ε are means over polarisations. The film is free-standing and has that mean ε, and the sunlight is AM1.5G. The sphere is far smaller than the wavelength, and a value for a range is a mean over photon energy. The dip is the lowest clear local minimum from 390 to 750 nm, and its place is only rough.", "Local fields would change ε most for light polarised perpendicular to its layers.", "The lowest plasmon is taken as the first energy at which ε₁ rises through zero with an ε₂ under 2, or under 5 if that zero is sharp. The strongest peak of energy loss can lie far higher."], "values": {"unscreened_plasma_energy_of_free_electrons_eV": 3.8, "polarisation_of_plasmon_and_onset": "none, as they are those of the mean ε", "lowest_plasmon_eV": 5.57, "interband_onset_eV": null, "reflectance_percent": {"450 nm": 52, "550 nm": 43, "633 nm": 50, "650 nm": 52}, "permittivity_at_633_nm": {"ε1": -3.2, "ε2": 11}, "dip_in_reflectance": {"wavelength_nm": 530, "reflectance_percent": 42}, "interband_ε2": {"0.5 eV": 17, "0.75 eV": 23, "1 eV": 24, "1.25 eV": 19, "1.5 eV": 12, "2 eV": 9.8, "3 eV": 5.5, "5 eV": 2.0}, "plasmonic_quality_−ε1/ε2_at_633_nm": 0.3, "colour_CIELAB": {"L*": 72, "a*": 6, "b*": -6, "C*": 8}, "sunlight_absorbed_by_an_opaque_piece_percent": 47, "daylight_through_a_10_nm_film_percent": 38, "width_of_hyperbolic_range_eV": 0.0, "absorption_of_a_small_sphere_in_water_um2_per_um3": {"400 to 700 nm": 27, "700 to 1350 nm": 10}, "mean_interband_ε2_from_800_to_2500_nm": 20}, "structure": {"cell": {"a": 4.321, "c": 23.703}, "sites": [["Sr", "3a", 0, 0, 0], ["Sr", "3a", 0, 0, 0.1671], ["Ir", "3a", 0, 0, 0.4168], ["Zn", "3a", 0, 0, 0.7503]], "relaxed_in": "r²SCAN+rVV10", "starting_structure": "a calculated one from the Open Quantum Materials Database"}, "ground_state": {"method": "r²SCAN+rVV10", "program": "dft", "energy_above_hull_meV_per_atom": 0, "magnetic_order": "none"}, "notes_on_the_results": {"notes": ["The mean ε₁ first rises through zero at 1.67 eV, but with an ε₂ of 12 that is too damped to count as a plasmon. The lowest zero that is sharp, or has little loss, is the plasmon at 5.57 eV. By axis, the lowest plasmons are: 5.97 eV (a zero at 0.80 eV is too damped) across c and none under 8 eV (a zero at 2.15 eV is too damped) along c.", "Up to 8 eV, the mean ε₂ of the transitions between bands has local peaks of 26 at 0.9 eV and 2.8 at 7.2 eV. It is already over 1 at 0.3 eV, the lowest energy that is looked at, so no onset is given. A clear window, in which it stays under 1 just above the plasmon, is looked for only where the plasmon lies under 5 eV.", "At 633 nm, by axis, ε is −3.9 + 13i across c and −1.9 + 5.6i along c. Depending on the polarisation, it reflects 54% across c and 42% along c, a contrast of 12 points.", "Between 0.5 and 5 eV, a small sphere of it in water absorbs with its most prominent peak at 4.76 eV, where its cross-section for each volume is 139 μm² per μm³ and ε is −2.5 + 2.3i for the polarisation that absorbs most. The sphere's plasmon needs ε₁ near −3.5 and a small ε₂.", "From 2.16 eV to 4.17 eV, ε₁ is negative for one polarisation and positive for another, and that is the widest of several such stretches. But to count as hyperbolic it has to be larger in size than ε₂ in both, and no such range is 0.05 eV wide. Within that stretch it comes nearest at 2.51 eV, where ε is −4.5 + 13i across c and 1.9 + 5.7i along c."]}, "run_times": {"this_property": ["r²SCAN+rVV10 single point with independent-particle optics (4 atoms, 500 k-points, 50 empty bands, k·p interpolation between the k-points): 15 min on 4 vCPUs (AMD EPYC)."]}}